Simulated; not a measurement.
{"material": "amorphous SiO₂/largely crystalline HfO₂ with an oxide layer of 75% Na and 25% Tb", "family": "dipole layers between amorphous silica and largely crystalline hafnia", "design": {"dopant": "Na", "codopant": "Tb", "share": 25}, "added_cations_1e14_per_cm2": {"Na": 5.44, "Tb": 1.81}, "method": "Learned potentials made this structure. NEP89 quenched the two films, and PET-MAD relaxed them, and then, with every mass set to 25 u, melted the middle of the stack at 5000 K, held it at 3200 K for 4.5 ps, cooled it to 1400 K in 9 ps and then to 100 K, and relaxed it. r²SCAN in our DFT code at 500 eV (PAW, Γ point, dipole correction) then relaxed it for up to 12 steps, towards 0.12 eV/Å. Atoms tagged 0 stayed where the potentials put them, and those tagged 2 moved as one body. The undoped stacks' and crystalline oxides' values were calculated beforehand in our DFT code, with the same PAW files. A threshold shift is the vacuum step of a blank, which is the same stack with a layer of HfO₂, less this stack's. The learned potential is poor for open 4f shells, so it melted Y in place of Tb, and only the DFT relaxation tells the two apart. There Tb is trivalent, with its 4f electrons held in the core, so their levels are left out of the gap.", "check_against_measurements": "This method missed its check: for six elements, differences between mean shifts were 0.32 V off, where 0.25 was allowed and predicting no change gives 0.44. That supports a large change's direction, and not its size. The other quantities are unchecked. No measured shift was compared for Na. No measured shift was compared for Tb.", "limits": "There is no silicon channel, gate metal or fixed charge, and the layer was put at the interface by hand. The potentials have no explicit long-range electrostatics. PET-MAD's energies favour large dipoles more than r²SCAN's do, so it probably exaggerates differences between layers. The slab's free faces can set its gap. The melt's height is fixed by an assumed volume for each oxide, which the added thickness mostly repeats.", "note": "This is one small glass. Its step scatters from glass to glass by 0.6 to 1.2 V, depending on the layer, so only the mean of many is a prediction. A state's shares are as our DFT code divides it among the atoms, and another division would give other shares.", "caution": "Some of these results are doubtful; see the notes after them.", "zero_of_the_shifts": "The blank only adds HfO₂ to HfO₂, which should shift nothing, yet its vacuum step lies 0.26 ± 0.05 V from that of the stack with no layer, for an unknown cause. So the zero of these shifts is unsure by about that much, and those from the blank were mostly more negative than the measured ones.", "threshold_shift_of_all_cells_V": {"mean": -1.317, "standard_error": 0.083, "cells": 126, "mean_from_the_stack_with_no_layer": -1.059}, "r2SCAN": {"vacuum_step_hafnia_less_silica_eV": 0.082, "slab_gap_eV": 4.205, "highest_filled_state_shares": {"O": 0.95, "Si": 0.0, "Hf": 0.04, "Na": 0.0, "Tb": 0.0}, "lowest_empty_state_shares": {"O": 0.69, "Si": 0.23, "Hf": 0.01, "Na": 0.06, "Tb": 0.01}, "threshold_shift_V": -1.098, "largest_force_left_eV_per_angstrom": 0.094, "dopants": {"Na": {"effective_coordination_number": 3.95, "oxygen_bond_angstrom": 2.361, "share_of_its_oxygens_on_Si": 0.73, "share_of_its_oxygens_on_Hf": 0.36}, "Tb": {"effective_coordination_number": 4.08, "oxygen_bond_angstrom": 2.186, "share_of_its_oxygens_on_Si": 0.57, "share_of_its_oxygens_on_Hf": 0.43}}, "Si_O_Si_bridges": 43, "oxygens_on_one_Si": 10, "O_O_bonds": 0}, "structure_from_the_learned_potentials": {"cell_angstrom": [10.5, 10.5, 29.0], "elements": "O Si O O O Si Si Si Si O O Si O O O O Si O O O O O O Si O Si O O O O O Si O O O O Si O O Si O O Si O Si Si O O O Si Si Si Si O Si Si O Si O O O Si Si O O O O O O O O O O Hf O O O Hf Hf Hf O O O Hf O O O O Hf Hf Hf Hf O Hf Hf O O O O O Hf Hf O O O Hf Hf Hf O O O O O O O Hf O O O O O O O Hf O O Hf Hf Hf O O Hf O O O O Hf O O O O O O Hf Na Tb O O Na O Na O Na Tb O Na O Na", "tags": "10011101111111000001100011010111011110101011100001010001110100000111000122221112212121111111212211222121222122221112111221121212211122112211221211111111111111", "positions_angstrom": [[5.751, 7.538, 11.94], [4.524, 10.298, 6.107], [1.972, 4.996, 6.653], [3.205, 10.263, 10.197], [4.115, 6.137, 10.405], [7.071, 1.743, 16.133], [3.104, 3.962, 7.223], [0.449, 5.792, 11.735], [5.856, 9.166, 11.631], [1.157, 8.792, 10.284], [8.398, 6.326, 13.5], [0.553, 0.03, 13.335], [3.108, 3.442, 13.922], [7.119, 2.904, 10.63], [4.598, 0.019, 7.745], [3.506, 0.895, 5.444], [0.924, 6.164, 7.118], [7.426, 4.479, 6.5], [9.435, 8.549, 8.817], [1.611, 5.244, 10.746], [5.306, 9.929, 12.889], [1.912, 10.171, 7.049], [0.801, 6.593, 8.688], [9.848, 1.529, 6.451], [0.243, 9.296, 14.307], [8.345, 5.139, 12.448], [3.828, 8.836, 5.883], [7.56, 1.223, 12.386], [4.62, 3.964, 6.556], [7.106, 0.408, 15.277], [3.585, 3.694, 11.211], [0.153, 7.74, 9.632], [3.237, 8.404, 8.402], [5.381, 2.878, 12.756], [4.312, 5.584, 12.936], [9.866, 10.462, 12.186], [2.374, 9.31, 11.242], [7.57, 10.186, 7.7], [9.838, 4.611, 11.977], [2.565, 8.672, 6.927], [0.65, 1.373, 14.128], [9.697, 3.078, 6.858], [6.893, 2.676, 12.234], [7.523, 9.262, 11.647], [4.055, 3.9, 12.777], [2.15, 1.126, 6.327], [9.974, 0.565, 7.764], [9.91, 5.659, 6.734], [6.497, 2.114, 7.087], [3.106, 4.878, 10.236], [7.138, 0.727, 6.517], [8.429, 0.131, 11.567], [8.919, 4.444, 7.206], [8.658, 4.427, 8.825], [4.135, 9.626, 9.03], [7.334, 4.246, 9.775], [5.45, 9.253, 9.995], [4.302, 6.818, 11.852], [6.092, 4.233, 8.702], [1.924, 10.235, 12.453], [2.488, 2.455, 7.223], [8.942, 10.105, 8.583], [6.124, 3.7, 7.159], [1.508, 7.546, 6.444], [8.492, 1.073, 5.672], [7.492, 5.372, 10.977], [8.632, 0.352, 9.973], [10.031, 6.912, 10.878], [3.309, 4.565, 8.688], [6.03, 0.002, 5.571], [0.724, 1.404, 5.594], [7.685, 3.8, 13.107], [3.566, 2.698, 21.738], [5.316, 3.815, 22.019], [0.069, 5.225, 21.538], [5.309, 5.186, 23.488], [3.505, 9.335, 17.86], [7.02, 0.172, 19.448], [7.049, 5.482, 19.367], [7.069, 1.232, 23.129], [7.067, 10.475, 21.547], [8.815, 1.326, 19.576], [1.815, 10.436, 23.501], [5.203, 2.815, 18.124], [7.063, 7.949, 21.73], [5.288, 9.331, 19.847], [1.798, 9.307, 19.854], [8.563, 8.097, 15.909], [1.887, 8.048, 17.992], [3.558, 0.163, 19.398], [0.077, 5.323, 19.468], [1.826, 2.716, 18.312], [3.554, 5.226, 21.538], [8.893, 2.801, 18.17], [8.82, 3.814, 22.022], [8.813, 5.189, 23.489], [3.484, 1.592, 17.841], [5.282, 4.087, 19.829], [8.821, 10.436, 23.499], [5.316, 10.437, 23.502], [5.314, 9.067, 22.029], [3.586, 5.479, 19.366], [3.563, 10.474, 21.545], [1.19, 7.128, 16.389], [0.068, 2.699, 21.74], [3.56, 6.477, 23.123], [1.817, 3.816, 22.026], [0.057, 0.098, 19.402], [0.068, 10.476, 21.541], [0.062, 7.95, 21.733], [5.32, 2.379, 23.549], [1.809, 7.629, 23.553], [1.799, 1.32, 19.739], [5.297, 6.59, 19.61], [6.977, 9.379, 17.888], [3.568, 1.23, 23.129], [6.988, 6.809, 17.818], [8.841, 4.083, 19.895], [9.063, 6.568, 19.137], [1.819, 2.379, 23.556], [5.314, 7.626, 23.551], [1.839, 4.031, 19.901], [3.516, 4.077, 17.888], [7.061, 6.479, 23.118], [3.192, 8.025, 11.866], [7.059, 5.225, 21.534], [5.259, 8.022, 17.982], [8.814, 9.067, 22.025], [0.068, 1.228, 23.129], [0.152, 1.527, 17.828], [5.3, 1.364, 19.588], [8.595, 8.169, 17.921], [7.07, 2.7, 21.735], [8.81, 7.629, 23.55], [0.01, 9.159, 17.907], [0.106, 4.057, 17.9], [1.812, 9.067, 22.026], [3.562, 7.95, 21.739], [7.048, 1.484, 17.796], [3.594, 6.792, 17.779], [1.813, 5.187, 23.5], [8.818, 2.38, 23.556], [8.752, 9.309, 19.846], [0.062, 6.481, 23.123], [3.979, 1.203, 14.063], [6.741, 8.882, 14.769], [0.967, 6.269, 13.148], [5.311, 8.018, 15.948], [0.91, 3.433, 13.705], [5.732, 2.667, 16.051], [3.318, 6.157, 15.558], [7.093, 4.048, 17.985], [9.997, 0.514, 15.862], [10.309, 7.326, 14.743], [8.481, 2.58, 16.113], [7.198, 4.682, 15.67], [1.671, 6.566, 19.381], [7.681, 7.453, 10.27]]}, "structure_after_r2SCAN": {"cell_angstrom": [10.5, 10.5, 29.0], "elements": "O Si O O O Si Si Si Si O O Si O O O O Si O O O O O O Si O Si O O O O O Si O O O O Si O O Si O O Si O Si Si O O O Si Si Si Si O Si Si O Si O O O Si Si O O O O O O O O O O Hf O O O Hf Hf Hf O O O Hf O O O O Hf Hf Hf Hf O Hf Hf O O O O O Hf Hf O O O Hf Hf Hf O O O O O O O Hf O O O O O O O Hf O O Hf Hf Hf O O Hf O O O O Hf O O O O O O Hf Na Tb O O Na O Na O Na Tb O Na O Na", "tags": "10011101111111000001100011010111011110101011100001010001110100000111000122221112212121111111212211222121222122221112111221121212211122112211221211111111111111", "positions_angstrom": [[5.553, 7.681, 12.162], [4.524, 10.298, 6.107], [1.972, 4.996, 6.653], [3.176, 10.286, 10.146], [4.025, 6.182, 10.428], [6.589, 0.457, 15.858], [3.104, 3.962, 7.223], [0.374, 5.639, 11.62], [5.697, 9.276, 11.58], [1.126, 8.848, 10.244], [8.233, 6.465, 13.167], [0.508, -0.147, 13.371], [3.057, 3.407, 13.86], [7.13, 2.898, 10.632], [4.598, 0.019, 7.745], [3.506, 0.895, 5.444], [0.924, 6.164, 7.118], [7.426, 4.479, 6.5], [9.435, 8.549, 8.817], [1.54, 5.102, 10.643], [4.873, 10.311, 12.363], [1.912, 10.171, 7.049], [0.801, 6.593, 8.688], [9.848, 1.529, 6.451], [0.295, 9.016, 14.249], [8.225, 5.146, 12.297], [3.828, 8.836, 5.883], [7.599, 1.262, 12.439], [4.62, 3.964, 6.556], [6.849, -0.843, 14.97], [3.614, 3.679, 11.16], [0.159, 7.752, 9.627], [3.237, 8.404, 8.402], [5.374, 2.899, 12.772], [4.249, 5.557, 12.899], [9.756, 10.282, 12.284], [2.347, 9.36, 11.217], [7.57, 10.186, 7.7], [9.659, 4.555, 11.766], [2.565, 8.672, 6.927], [0.52, 1.149, 14.258], [9.697, 3.078, 6.858], [6.874, 2.672, 12.232], [7.348, 9.322, 11.645], [4.027, 3.868, 12.73], [2.15, 1.126, 6.327], [9.974, 0.565, 7.764], [9.91, 5.659, 6.734], [6.497, 2.114, 7.087], [3.084, 4.872, 10.224], [7.138, 0.727, 6.517], [8.367, 0.094, 11.611], [8.919, 4.444, 7.206], [8.658, 4.427, 8.825], [4.135, 9.626, 9.03], [7.321, 4.226, 9.747], [5.414, 9.092, 9.919], [4.168, 6.853, 11.89], [6.092, 4.233, 8.702], [1.841, 10.282, 12.413], [2.488, 2.455, 7.223], [8.942, 10.105, 8.583], [6.124, 3.7, 7.159], [1.508, 7.546, 6.444], [8.492, 1.073, 5.672], [7.333, 5.397, 10.889], [8.646, 0.308, 10.01], [10.055, 6.89, 10.856], [3.309, 4.565, 8.688], [6.03, 0.002, 5.571], [0.724, 1.404, 5.594], [7.616, 3.86, 13.091], [3.058, 1.324, 21.492], [4.809, 2.44, 21.774], [-0.438, 3.85, 21.292], [4.802, 3.811, 23.242], [3.075, 7.998, 17.631], [6.52, -1.175, 19.197], [6.554, 4.121, 19.151], [6.561, -0.143, 22.883], [6.559, 9.1, 21.301], [8.291, -0.03, 19.356], [1.308, 9.061, 23.255], [4.675, 1.455, 17.875], [6.556, 6.574, 21.484], [4.811, 7.973, 19.6], [1.338, 7.959, 19.618], [8.306, 6.855, 15.808], [1.48, 6.732, 17.796], [3.068, -1.182, 19.163], [-0.409, 3.95, 19.242], [1.307, 1.36, 18.053], [3.047, 3.851, 21.292], [8.359, 1.462, 17.965], [8.312, 2.439, 21.776], [8.305, 3.814, 23.243], [2.966, 0.231, 17.607], [4.749, 2.718, 19.59], [8.314, 9.061, 23.253], [4.809, 9.062, 23.256], [4.806, 7.692, 21.783], [3.099, 4.109, 19.119], [3.056, 9.1, 21.299], [0.946, 6.071, 16.029], [-0.439, 1.324, 21.494], [3.052, 5.102, 22.877], [1.309, 2.441, 21.78], [-0.44, -1.243, 19.161], [-0.44, 9.102, 21.295], [-0.445, 6.576, 21.487], [4.812, 1.004, 23.303], [1.301, 6.254, 23.307], [1.281, -0.036, 19.478], [4.832, 5.225, 19.372], [6.533, 8.024, 17.643], [3.06, -0.145, 22.883], [6.558, 5.438, 17.571], [8.331, 2.709, 19.649], [8.567, 5.197, 18.984], [1.312, 1.004, 23.31], [4.807, 6.252, 23.305], [1.327, 2.658, 19.652], [3.002, 2.713, 17.649], [6.554, 5.104, 22.872], [3.016, 8.007, 11.877], [6.552, 3.85, 21.288], [4.823, 6.667, 17.758], [8.307, 7.692, 21.779], [-0.439, -0.147, 22.883], [-0.404, 0.184, 17.598], [4.816, 0.012, 19.325], [8.154, 6.816, 17.804], [6.563, 1.325, 21.489], [8.302, 6.254, 23.304], [-0.431, 7.773, 17.727], [-0.418, 2.715, 17.656], [1.305, 7.692, 21.78], [3.054, 6.575, 21.493], [6.576, 0.127, 17.507], [3.153, 5.453, 17.564], [1.306, 3.812, 23.254], [8.31, 1.005, 23.31], [8.262, 7.956, 19.612], [-0.445, 5.106, 22.877], [3.735, 1.037, 13.909], [6.569, 7.538, 14.667], [0.881, 5.958, 13.078], [4.969, 6.692, 15.73], [0.845, 3.288, 14.039], [5.183, 1.271, 15.778], [3.047, 5.43, 15.184], [6.537, 2.689, 17.781], [9.473, -0.098, 15.471], [10.184, 7.016, 14.624], [7.902, 1.443, 15.877], [6.698, 3.562, 15.665], [1.167, 5.182, 19.084], [7.688, 7.516, 10.382]]}, "notes_on_the_results": {"known_limit": "Where our DFT code holds a lanthanide's 4f shell in the core, it uses pslibrary's PAW files with an added f projector. That projector was set by agreement with VASP, so a repeat in VASP isn't wholly independent. "}, "run_times": ["melt and quench of 2 cells with the learned potential PET-MAD, 64 runs (158 atoms): 2,491 to 6,196 s each on 4 vCPUs (AMD EPYC, Intel Xeon).", "r²SCAN relaxation in our DFT code, 127 runs (158 atoms): 100 to 1,220 s each on 16 vCPUs (AMD EPYC, Intel Xeon).", "HSE06 single point in our DFT code, 4 runs (158 atoms): 748 to 918 s each on 16 vCPUs (Intel Xeon)."]}